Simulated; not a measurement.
{"subject": "A step of wet etching: the Si–O bond of SiH₂(OSiH₃)–OSiH₃, attacked in water by H₃O⁺ (hydrolysis), with 3 further water molecules", "context": "The cluster is a free molecule that stands for one site of hydrogen silsesquioxane, with no lattice to hold it. The etchant is met in acid baths. Clusters and etchants are crossed systematically, so this needn't be a workable etch, and one step's rate isn't a film's etch rate.", "cluster_smiles": "[SiH3]O[SiH2:1][O:2][SiH3]", "etchant_smiles": "[OH3+:3]", "numbered_atoms": "1 is the centre, 2 leaves it, and 3 or an atom like it attacks. Protons on N, O, S and halogens are free to move, so the names are of the starting forms.", "total_charge": 1, "method": {"search": "A learned potential (OrbMol-v2), with a correction for the solvent that we fitted to DFT, searched at random for the complexes, intermediates and saddles, with protons passing directly or by way of the other molecules. It kept only paths on which the named etchant breaks the named bond, though a water may bind the centre too, and which leave the cluster's other bonds whole. So an attack by another of the molecules, on another bond or on a capping group may be faster. Most of that search ran on a quicker network that we taught to copy the potential, which then refined the lowest. All structures are closed shells, so no path by way of radicals, or of the solid's own electrons and holes, was searched.", "structures_and_vibrations": "B3LYP-D4 in PySCF, in a C-PCM continuum of water with SMD's radii (but at least 2 Å for metals), then converged the lowest candidates, followed each saddle downhill to both its ends by relaxations in short steps, and gave the vibrations, by differences of its forces. Its basis is def2-SVP on H to F, and def2-TZVP on heavier atoms without the main groups' f functions, with diffuse functions on N, chalcogens and halogens. Every structure, vibration and energy here is from DFT or beyond. ", "energies": "Final energies are single points by PySCF, in the def2-TZVPD basis with density fitting, in SMD's continuum of water at 25 °C, with SMD18's radii for Br and I and at least 2 Å for each metal. Elements past Kr have def2's scalar-relativistic core potentials, and there is no other relativity, no spin–orbit coupling and no counterpoise correction. The second continuum is C-PCM, with 1.2 times the van der Waals radii (1.32 Å for H, and at least 2.4 Å for metals) and no surface tensions. The values in a vacuum are on the same structures. There most ions with two or more negative charges don't bind their last electrons, which only the basis holds in. CCSD(T) is a composite estimate of its basis limit in a vacuum, with ωB97M-V's solvation energy added: Hartree–Fock in quadruple zeta, MP2's correlation extrapolated from triple and quadruple zeta (both by PySCF), and Psi4's DLPNO-CCSD(T) less its local MP2 in triple zeta, with its normal cut-offs, but for a tight one on pairs and looser ones on triples. The bases are jun-cc-pV(n+d)Z for H, B to F and Al to Cl, cc-pwCVnZ for the d block, and aug-cc-pwCVnZ less its highest diffuse shell for the heavier p block, with core potentials from Cu on. The d block's outer cores and the heavier p block's d shells are correlated, and other cores are frozen. On 14 small reactions of ours, the local approximation was 0.014 eV (0.6% of their mean size) from canonical CCSD(T) on average, and at most 0.04 eV (3%), and bound every complex a little too weakly.", "charges_and_bond_orders": "Charges, Wiberg's bond orders (both in intrinsic atomic orbitals) and frontier levels are ωB97M-V's in SMD. Atoms are numbered by their lines in that point's own structure, and angles are in degrees.", "free_energies": "A free energy adds to each method's energy the zero-point and thermal terms of a rigid rotor and harmonic oscillator, with Grimme's free-rotor entropy for soft modes, at 1 mol/L. Each state is the lowest arrangement that was found for it, with no symmetry number or entropy of conformers, so values are for one bond. Changes of conformer and of hydrogen bonds, the moves of protons away from an intermediate's centre or within the reactants' and products' complexes, and a metal's uptake of water are all taken to be fast.", "barriers_and_rates": "The barrier is the largest rise in free energy along the path, from the separate reactants, their complex, or any intermediate that is reached before that rise's top. B3LYP-D4, with estimated thermal terms, judges which minima off the path are so reached. But where such a minimum seemed deep enough to raise the barrier, and its way in lay within about 30 kJ/mol of that top, ωB97M-V at 25 °C settles it for all methods. Every method's barrier is along the path that is lowest by ωB97M-V, which needn't be its own lowest. Rates are Eyring's, with no tunnelling or recrossing. The continuum is that of pure water at 25 °C at every temperature, which is a rough stand-in for a hot or concentrated bath, and its own entropy is counted in the energy. Bringing molecules together costs a gas's entropy here, so a barrier from the separate reactants probably grows too fast with temperature, by roughly 15 kJ/mol in 100 K, and these rates give no reliable activation energy."}, "known_errors": "These calculations missed their check against measurements, in every method. On 31 measured rates of molecules in water, ωB97M-V's barriers are 13 kJ/mol (17%) off on average, which is over a hundredfold in rate. It orders 49 of 53 clearly different pairs of molecules' rates rightly, but its differences are about as far off as the measured ones are large. Against 19 etch rates of Si, Ge and their compounds, each taken as one site's barrier, it's 27 kJ/mol (30%) off, and orders only 16 of 21 clear pairs rightly, so it doesn't predict selectivities. Its 22 activation energies are 30 kJ/mol (51%) too low on average. No molecule tested an oxidation, fluoride's attack on Si, or any bond of Si or Ge but Si–O, and nothing tested HfO₂, ZrO₂, a low-k film or any III–V compound but AlN. For Si–O bonds, ωB97M-V's barriers are 13 kJ/mol (19%) too high on average for four methylsiloxanes with H₃O⁺ and OH⁻, but 30 (30%) too low against six etch rates of silica. H₃O⁺ has to stay beside the bond, and one of its own few waters attacks, so its barrier is probably higher than in a bath. Water's own path also runs in such a bath, so a barrier above water's doesn't mean that this etchant slows the step. In our own tests, three new searches in place of the one, with an earlier and less thorough way of following them up, moved 102 barriers by 4 kJ/mol (6%) on average, 13 of them by over 10, and by at most 26. Converging and vibrating the structures again in a triple-zeta basis on every atom moved 21 smaller cases' barriers by 1.2 kJ/mol (1.4%) on average, and by at most 4. The forces leave out the grid's response. Adding it, on a finer grid, moved 34 structures' free energies by 0.3 kJ/mol on average (0.4% of a typical barrier), and by at most 3.", "separate_reactants": {"about": "The zero of every level is the cluster alone at 1 mol/L, and the etchant together with its waters at 1 mol/L, each in the continuum.", "cluster": {"centre": "Si3", "centre's_charge": 1.41, "centre's_neighbours": [{"atoms": "Si3–O4", "group": "O(Si), which leaves", "length_ang": 1.635, "bond_order": 0.73, "charge": -1.02, "hydrogen_bonds_accepted": 0}, {"atoms": "Si3–O2", "group": "O(Si)", "length_ang": 1.636, "bond_order": 0.73, "charge": -1.02, "hydrogen_bonds_accepted": 0, "angle_from_the_leaving_atom": 110}, {"atoms": "Si3–H9", "group": "H", "length_ang": 1.476, "bond_order": 0.88, "charge": -0.2, "angle_from_the_leaving_atom": 108}, {"atoms": "Si3–H10", "group": "H", "length_ang": 1.477, "bond_order": 0.87, "charge": -0.2, "angle_from_the_leaving_atom": 110}], "highest_filled_eV": -10.707, "lowest_empty_eV": 0.926}, "etchant_with_its_waters": {"molecules": "H₃O⁺ + 3 H₂O", "highest_filled_eV": -12.24, "imaginary_modes_counted_as_real_per_cm": ["30i"]}}, "mechanism": "associative: the centre takes a new group, and the bond breaks afterwards", "lowest_path_found": [{"point": "the reactants' complex", "molecules": "Si₃H₈O₂ + H₃O⁺ + 3 H₂O", "energy_without_thermal_terms_by_ωB97M-V_kJ_per_mol": -25.5, "centre": "Si3", "centre's_charge": 1.37, "centre's_neighbours": [{"atoms": "Si3–O4", "group": "O(Si), which leaves", "length_ang": 1.647, "bond_order": 0.72, "charge": -1.0, "hydrogen_bonds_accepted": 1}, {"atoms": "Si3–O2", "group": "O(Si)", "length_ang": 1.648, "bond_order": 0.72, "charge": -1.0, "hydrogen_bonds_accepted": 1, "angle_from_the_leaving_atom": 110}, {"atoms": "Si3–H13", "group": "H", "length_ang": 1.477, "bond_order": 0.88, "charge": -0.18, "angle_from_the_leaving_atom": 109}, {"atoms": "Si3–H14", "group": "H", "length_ang": 1.471, "bond_order": 0.9, "charge": -0.17, "angle_from_the_leaving_atom": 107}]}, {"point": "saddle 1", "what": "Between the two ends of its descents, Si3–O9 forms and H18 moves from O8 to O4.", "unstable_mode_per_cm": "421i", "that_mode_mostly_changes": ["O8–H18", "O4–H18"], "free_energy_at_25_C_kJ_per_mol": {"ωB97M-V": 80.2, "PBE0-D3(BJ)": 78.1, "r²SCAN-D4": 76.6, "LC-ωPBE-D3(BJ)": 79.1, "CCSD(T)": 87.4, "ωB97M-V in C-PCM": 81.4}, "energy_without_thermal_terms_by_ωB97M-V_kJ_per_mol": 11.1, "centre": "Si3", "centre's_charge": 1.33, "centre's_neighbours": [{"atoms": "Si3–O4", "group": "OH(Si), which leaves", "length_ang": 1.847, "bond_order": 0.45, "charge": -0.89, "hydrogen_bonds_accepted": 0}, {"atoms": "Si3–O2", "group": "O(Si)", "length_ang": 1.645, "bond_order": 0.72, "charge": -1.01, "hydrogen_bonds_accepted": 0, "angle_from_the_leaving_atom": 95}, {"atoms": "Si3–O9", "group": "OH₂", "length_ang": 1.977, "bond_order": 0.37, "charge": -0.7, "hydrogen_bonds_accepted": 0, "angle_from_the_leaving_atom": 174}, {"atoms": "Si3–H13", "group": "H", "length_ang": 1.467, "bond_order": 0.87, "charge": -0.19, "angle_from_the_leaving_atom": 90}, {"atoms": "Si3–H14", "group": "H", "length_ang": 1.471, "bond_order": 0.87, "charge": -0.18, "angle_from_the_leaving_atom": 94}], "other_changing_bonds": [{"atoms": "O4–H18", "length_ang": 1.164, "bond_order": 0.46}, {"atoms": "O8–H18", "length_ang": 1.259, "bond_order": 0.37}]}, {"point": "intermediate 1", "what": "an adduct", "molecules": "Si₃H₁₁O₃⁺ + 3 H₂O", "free_energy_at_25_C_kJ_per_mol": {"ωB97M-V": 68.7, "PBE0-D3(BJ)": 69.5, "r²SCAN-D4": 72.1, "LC-ωPBE-D3(BJ)": 67.6, "CCSD(T)": 72.6, "ωB97M-V in C-PCM": 68.3}, "energy_without_thermal_terms_by_ωB97M-V_kJ_per_mol": 7.2, "centre": "Si3", "centre's_charge": 1.34, "centre's_neighbours": [{"atoms": "Si3–O4", "group": "OH(Si), which leaves", "length_ang": 1.961, "bond_order": 0.35, "charge": -0.85, "hydrogen_bonds_accepted": 0}, {"atoms": "Si3–O2", "group": "O(Si)", "length_ang": 1.647, "bond_order": 0.7, "charge": -1.01, "hydrogen_bonds_accepted": 0, "angle_from_the_leaving_atom": 86}, {"atoms": "Si3–O7", "group": "OH₂", "length_ang": 1.853, "bond_order": 0.47, "charge": -0.71, "hydrogen_bonds_accepted": 0, "angle_from_the_leaving_atom": 178}, {"atoms": "Si3–H13", "group": "H", "length_ang": 1.469, "bond_order": 0.88, "charge": -0.19, "angle_from_the_leaving_atom": 89}, {"atoms": "Si3–H14", "group": "H", "length_ang": 1.469, "bond_order": 0.88, "charge": -0.19, "angle_from_the_leaving_atom": 88}]}, {"point": "saddle 2", "what": "Between the two ends of its descents, Si3–O4 breaks and H22 moves from O7 to O8.", "unstable_mode_per_cm": "510i", "that_mode_mostly_changes": ["O7–H22", "O8–H22"], "free_energy_at_25_C_kJ_per_mol": {"ωB97M-V": 81.5, "PBE0-D3(BJ)": 79.6, "r²SCAN-D4": 77.3, "LC-ωPBE-D3(BJ)": 81.0, "CCSD(T)": 89.0, "ωB97M-V in C-PCM": 78.9}, "energy_without_thermal_terms_by_ωB97M-V_kJ_per_mol": 21.8, "centre": "Si3", "centre's_charge": 1.35, "centre's_neighbours": [{"atoms": "Si3–O4", "group": "OH(Si), which leaves", "length_ang": 2.063, "bond_order": 0.29, "charge": -0.85, "hydrogen_bonds_accepted": 0}, {"atoms": "Si3–O2", "group": "O(Si)", "length_ang": 1.643, "bond_order": 0.72, "charge": -1.01, "hydrogen_bonds_accepted": 0, "angle_from_the_leaving_atom": 86}, {"atoms": "Si3–O7", "group": "OH", "length_ang": 1.792, "bond_order": 0.52, "charge": -0.79, "hydrogen_bonds_accepted": 1, "angle_from_the_leaving_atom": 174}, {"atoms": "Si3–H13", "group": "H", "length_ang": 1.471, "bond_order": 0.87, "charge": -0.2, "angle_from_the_leaving_atom": 84}, {"atoms": "Si3–H14", "group": "H", "length_ang": 1.469, "bond_order": 0.87, "charge": -0.2, "angle_from_the_leaving_atom": 83}], "other_changing_bonds": [{"atoms": "O7–H22", "length_ang": 1.252, "bond_order": 0.38}, {"atoms": "O8–H22", "length_ang": 1.171, "bond_order": 0.46}], "other_imaginary_modes_counted_as_real_per_cm": ["14i"]}, {"point": "the products' complex", "molecules": "Si₂H₆O₂ + SiH₄O + H₃O⁺ + 2 H₂O", "energy_without_thermal_terms_by_ωB97M-V_kJ_per_mol": -10.9, "centre": "Si3", "centre's_charge": 1.38, "centre's_neighbours": [{"atoms": "Si3–O4", "group": "OH(Si), which leaves", "length_ang": 3.968, "bond_order": 0, "charge": -0.89, "hydrogen_bonds_accepted": 1}, {"atoms": "Si3–O2", "group": "O(Si)", "length_ang": 1.633, "bond_order": 0.73, "charge": -1.01, "hydrogen_bonds_accepted": 0}, {"atoms": "Si3–O8", "group": "OH", "length_ang": 1.658, "bond_order": 0.74, "charge": -0.88, "hydrogen_bonds_accepted": 1}, {"atoms": "Si3–H13", "group": "H", "length_ang": 1.476, "bond_order": 0.89, "charge": -0.19}, {"atoms": "Si3–H14", "group": "H", "length_ang": 1.475, "bond_order": 0.89, "charge": -0.18}], "imaginary_modes_counted_as_real_per_cm": ["27i"]}], "barrier": {"range_over_the_methods_kJ_per_mol": 11.7, "that_range_as_percent_of_ωB97M-V's_barrier": 14, "by_ωB97M-V_it_runs": "from the separate reactants to saddle 2", "its_parts_by_ωB97M-V_kJ_per_mol": {"energy_in_a_vacuum": -8.4, "the_continuum": 30.2, "zero_point_energy": 3.2, "thermal_enthalpy": -3.6, "minus_T_times_entropy": 60.1}, "the_same_rise_by_the_structures'_B3LYP-D4_kJ_per_mol": 88.9}, "rates": [{"celsius": 25, "barrier_by_ωB97M-V_kJ_per_mol": 81.5, "log10_of_the_rate_per_second_with_1_mol_per_L_of_etchant": {"ωB97M-V": -1.5, "PBE0-D3(BJ)": -1.1, "r²SCAN-D4": -0.8, "LC-ωPBE-D3(BJ)": -1.4, "CCSD(T)": -2.8, "ωB97M-V in C-PCM": -1.5}, "log10_of_the_dilute_rate_constant_from_the_separate_reactants_by_ωB97M-V_L_per_mol_s": -1.5}, {"celsius": 80, "barrier_by_ωB97M-V_kJ_per_mol": 92.1, "log10_of_the_rate_per_second_with_1_mol_per_L_of_etchant": {"ωB97M-V": -0.8, "PBE0-D3(BJ)": -0.5, "r²SCAN-D4": -0.2, "LC-ωPBE-D3(BJ)": -0.7, "CCSD(T)": -1.9, "ωB97M-V in C-PCM": -0.9}}, {"celsius": 160, "barrier_by_ωB97M-V_kJ_per_mol": 108.0, "log10_of_the_rate_per_second_with_1_mol_per_L_of_etchant": {"ωB97M-V": -0.1, "PBE0-D3(BJ)": 0.2, "r²SCAN-D4": 0.4, "LC-ωPBE-D3(BJ)": 0.0, "CCSD(T)": -1.0, "ωB97M-V in C-PCM": -0.2}}], "net_reaction": {"about": "That bond's reaction with the neutral reagent, between separate molecules in the continuum with no explicit water, each at 1 mol/L but for water, which is pure. Against eight measured equilibria, ωB97M-V's net reactions are 28 kJ/mol (109%) too favourable for the four in which HF replaces a borate's OH, and 6 (47%) off on average for the rest.", "smiles": "O + [SiH3]O[SiH2]O[SiH3] >> O[SiH2]O[SiH3] + O[SiH3]", "free_energy_at_25_C_kJ_per_mol": {"ωB97M-V": 3.7, "PBE0-D3(BJ)": 4.7, "r²SCAN-D4": 2.9, "LC-ωPBE-D3(BJ)": 6.5, "CCSD(T)": 6.2, "ωB97M-V in C-PCM": 3.8}, "energy_without_thermal_terms_by_ωB97M-V_kJ_per_mol": 17.4}, "other_saddles_or_held_points": {"about": "These are the structures' own B3LYP-D4 energies, with no thermal terms, above the reactants' complex. None is on the paths above.", "list": [{"between": ["the reactants' complex", "the products' complex"], "is_a_saddle": false, "energy_kJ_per_mol": 74.9, "changing_bonds_ang": ["Si–O 3.37"]}, {"between": ["the products' complex", "an adduct"], "is_a_saddle": true, "energy_kJ_per_mol": 75.0, "changing_bonds_ang": ["O–H 1.14", "Si–O 1.93", "O–H 1.67", "O–H 1.29"]}]}, "starts_in_the_search": 10024, "series": ["Si–OSiH₃, with OSiH₃ or H on the centre, in which what changes is the number of H groups on the centre", "SiH₂(OSiH₃)–OSiH₃ with each etchant"], "structures_ang": {"the separate cluster": ["Si 0.548 -2.071 0.782", "O 0.091 -0.633 1.444", "Si -0.015 0.991 1.271", "O 0.068 1.395 -0.311", "Si -0.510 1.224 -1.845", "H 1.959 -2.357 1.134", "H 0.407 -2.004 -0.694", "H -0.331 -3.131 1.326", "H 1.122 1.634 1.957", "H -1.312 1.419 1.835", "H 0.535 0.589 -2.682", "H -1.727 0.377 -1.837", "H -0.835 2.566 -2.381"], "the reactants' complex": ["Si 2.252 -1.629 -1.038", "O 1.804 -0.123 -0.484", "Si 1.684 0.715 0.930", "O 0.292 0.304 1.708", "Si -0.368 -0.991 2.525", "O -2.033 -1.437 -0.728", "O 0.402 1.348 -2.508", "O -1.857 1.069 -1.318", "O -1.650 2.266 0.946", "H 1.026 -2.431 -1.257", "H 2.979 -1.442 -2.312", "H 3.115 -2.280 -0.025", "H 2.841 0.378 1.784", "H 1.591 2.143 0.592", "H 0.226 -1.062 3.879", "H -1.824 -0.756 2.608", "H -0.072 -2.236 1.779", "H -2.724 -1.898 -1.230", "H -2.465 2.262 1.473", "H -0.965 1.220 -1.803", "H 0.699 2.269 -2.594", "H 1.037 0.924 -1.897", "H -1.927 0.071 -1.110", "H -1.215 -1.924 -0.920", "H -1.031 1.672 1.416", "H -1.816 1.565 -0.421"], "saddle 1": ["Si 2.263 -0.767 -0.234", "O 0.826 -0.473 -0.973", "Si -0.816 -0.562 -0.942", "O -0.895 -1.383 0.711", "Si -0.960 -3.022 1.087", "O 0.112 2.733 -1.845", "O 0.468 2.400 0.970", "O -0.521 0.325 2.385", "O -0.885 0.449 -2.639", "H 3.225 -1.240 -1.257", "H 2.113 -1.799 0.821", "H 2.764 0.488 0.378", "H -1.584 0.574 -0.419", "H -1.426 -1.703 -1.642", "H -2.358 -3.493 0.973", "H -0.097 -3.747 0.131", "H -0.469 -3.161 2.474", "H -0.743 -0.594 1.554", "H 0.220 2.659 -0.869", "H -0.166 1.130 1.906", "H 0.201 3.241 1.378", "H 1.434 2.375 1.074", "H -1.354 0.599 2.803", "H -0.453 3.509 -1.981", "H -0.383 0.089 -3.391", "H -0.517 1.376 -2.456"], "intermediate 1": ["Si 1.021 1.375 -1.818", "O 0.584 0.743 -0.363", "Si -0.241 -0.418 0.464", "O 0.374 0.495 2.087", "Si 1.388 1.849 2.148", "O -0.470 -0.506 4.294", "O -0.865 -1.327 -1.025", "O 0.888 -2.614 -2.450", "O -2.634 -0.161 -2.535", "H 1.758 0.363 -2.614", "H -0.185 1.806 -2.567", "H 1.893 2.540 -1.552", "H 0.494 -1.614 0.898", "H -1.622 -0.134 0.877", "H 1.572 2.120 3.591", "H 2.682 1.531 1.514", "H 0.734 2.997 1.490", "H -0.280 -1.456 4.359", "H 0.035 0.095 2.967", "H -1.435 -0.436 4.378", "H -0.212 -1.840 -1.608", "H -1.564 -0.887 -1.614", "H 1.402 -1.986 -2.984", "H 0.503 -3.234 -3.091", "H -2.335 0.736 -2.759", "H -3.485 -0.037 -2.085"], "saddle 2": ["Si -2.267 2.435 1.333", "O -1.639 1.099 0.602", "Si -0.317 0.505 -0.172", "O -0.961 -1.349 0.463", "Si -2.297 -1.730 1.406", "O 1.119 -2.737 -0.340", "O 0.429 2.049 -0.694", "O 2.737 1.691 -1.330", "O 2.957 -0.895 -1.568", "H -3.587 2.056 1.886", "H -1.374 2.887 2.426", "H -2.432 3.530 0.347", "H -0.560 -0.029 -1.521", "H 0.880 0.171 0.611", "H -3.522 -1.319 0.690", "H -2.202 -1.039 2.710", "H -2.273 -3.198 1.599", "H -0.256 -2.022 0.223", "H 1.602 -3.189 0.372", "H 0.925 -3.432 -0.991", "H -0.037 2.580 -1.362", "H 1.629 1.917 -1.024", "H 3.333 1.989 -0.621", "H 2.846 0.682 -1.410", "H 2.307 -1.491 -1.133", "H 2.961 -1.161 -2.501"], "the products' complex": ["Si -0.121 -2.212 1.842", "O -1.097 -1.069 1.164", "Si -2.217 -0.663 0.047", "O 1.055 1.566 0.324", "Si 0.685 1.801 1.927", "O -0.668 2.271 -1.638", "O 2.398 -0.382 -0.856", "O -1.487 -0.282 -1.392", "O 0.684 -1.541 -2.131", "H 1.260 -2.041 1.339", "H -0.146 -2.037 3.312", "H -0.618 -3.563 1.486", "H -3.083 -1.828 -0.221", "H -2.956 0.515 0.538", "H -0.780 1.925 2.105", "H 1.212 0.635 2.670", "H 1.342 3.035 2.428", "H 1.937 0.369 -0.378", "H -1.334 2.949 -1.438", "H -0.276 2.533 -2.487", "H 3.046 0.029 -1.451", "H 1.502 -1.017 -1.543", "H 0.446 1.916 -0.376", "H -1.225 0.667 -1.540", "H 0.637 -2.472 -1.850", "H -0.194 -1.104 -1.879"]}, "run_times": ["search by a learned potential (OrbMol-v2) plus a model of solvation (26 atoms): 664 s on 32 vCPUs (AMD EPYC).", "convergence of saddles, with the descents to their ends, by B3LYP-D4 in C-PCM water, in PySCF, 6 runs (26 atoms): 195 to 736 s each on 8 vCPUs (AMD EPYC, Intel Xeon).", "relaxation of the lowest candidates by B3LYP-D4 in C-PCM water, in PySCF, 3 runs (26 atoms): 380 to 451 s each on 8 vCPUs (AMD EPYC, Intel Xeon).", "vibrations by B3LYP-D4 in C-PCM water, in PySCF, 5 runs (26 atoms): 594 to 747 s each on 16 vCPUs (AMD EPYC, Intel Xeon).", "search by a learned potential (OrbMol-v2) plus a model of solvation, 2 runs (13 atoms): 119 to 310 s each on 16 vCPUs (AMD EPYC).", "relaxation of the lowest candidates by B3LYP-D4 in C-PCM water, in PySCF, 5 runs (3 to 13 atoms): 17 to 348 s each on 4 vCPUs (AMD EPYC).", "vibrations by B3LYP-D4 in C-PCM water, in PySCF, 5 runs (3 to 13 atoms): 7 to 270 s each on 4 vCPUs (AMD EPYC, Intel Xeon).", "search by a learned potential (OrbMol-v2) plus a model of solvation, 3 runs (3 to 10 atoms): 10 to 256 s each on 4 vCPUs (AMD EPYC).", "def2-TZVPD single points in PySCF, in four functionals in SMD water, and in ωB97M-V also in C-PCM and a vacuum, 10 runs (3 to 26 atoms): 18 to 739 s each on 4 vCPUs (AMD EPYC)."]}